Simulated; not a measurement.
{"formula": "Na3Mn4Te6", "space_group": "C2/m", "property": "magnetic moments under pressure", "method": {"name": "r²SCAN+rVV10, from cells of slightly less and more volume with the shape and atoms relaxed, at 0 K", "program": "dft", "known_error": "In our tests of r²SCAN on three strongly magnetic metals, the net moment's fall with pressure was within 12% of the measured one in two of them, but three times too small in YFe₂, and in 29 crystals whose d ln m/d ln V was 1 or more, another meta-GGA found no magnetic order in half, and typically differed by a factor of two in the rest."}, "notes": ["The values leave out spin–orbit coupling.", "The remaining notes are on the crystal's structure and ground state.", "r²SCAN+rVV10 can give a metal moments that are too large, or that the real one lacks, and can choose the wrong order."], "structure": {"cell": {"a": 7.524, "b": 13.244, "c": 7.649, "beta": 90.79}, "sites": [["Na", "2a", 0, 0, 0], ["Na", "4g", 0, 0.3411, 0], ["Mn", "8j", 0.1774, 0.1614, 0.3832], ["Te", "4i", 0.3406, 0, 0.2574], ["Te", "8j", 0.1645, 0.1673, 0.7363]], "relaxed_in": "r²SCAN+rVV10", "starting_structure": "a calculated one from the Materials Project"}, "values": {"log_moment_slope_with_log_volume": 0.12, "hydrostatic_bulk_modulus_GPa": 21.5}, "ground_state": {"method": "r²SCAN+rVV10", "program": "dft", "energy_above_hull_meV_per_atom": 44, "magnetic_order": "antiferromagnetic"}, "notes_on_the_results": {"notes": ["With 2% less and more volume (steps of 0.02 in ln V), and the shape and atoms relaxed, in the same magnetic order, the pressure changes by +0.45 and −0.41 GPa, which is a bulk modulus of 21.5 GPa. Each 1% of volume changes a by 0.38%, b by 0.41% and c by 0.21%, and the angles too.", "The integral of the spin density's size, which is 1.45 μB per atom, changes by −0.25% when squeezed and by +0.23% when stretched, so d ln m/d ln V is 0.12."]}, "run_times": {"this_property": ["r²SCAN+rVV10 relaxation in a fixed cell, 9 runs (13 atoms, 240 k-points, spin-polarised): from 69 s (2 steps) to 2.2 min (4 steps) on 16 vCPUs (AMD EPYC), summing to 15 min."]}}